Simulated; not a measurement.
{"formula": "SrPt2S4", "space_group": "P2_1/m", "property": "surface energy and band edges", "of": {"face": "(0 0 1)", "termination": "half a plane of Sr2S2, with S at 1.84 Å beneath it as cut"}, "method": {"name": "r²SCAN on a slab, with HSE06 for the band edges that are marked so", "program": "dft", "known_error": "In our tests on ten faces, ionisation energies were on average 0.4 eV off in HSE06 and 0.8 in r²SCAN, and up to 1.1 and 1.7 too low (MgO), and seven faces' affinities 0.3 and 0.4 eV off on average, and up to 0.9 and 1.2; the surface energy is untested."}, "notes": ["The cut leaves half of one plane on each side, and a face that ends in a whole plane can have very different values.", "The slab is bare and stoichiometric. A learned potential (PET-OMat) chose its cut and starting positions, from which r²SCAN relaxed it, with its middle held. A reconstruction may have been missed.", "The values leave out spin–orbit coupling.", "The remaining notes are on the crystal's structure and ground state.", "The gap in r²SCAN is typically 20 to 30% too narrow, by our tests."], "structure": {"cell": {"a": 6.748, "b": 6.879, "c": 6.829, "beta": 107.94}, "sites": [["Sr", "2e", 0.294, 0.25, 0.5018], ["Pt", "2a", 0, 0, 0], ["Pt", "2e", 0.5105, 0.25, 0.0013], ["S", "2e", 0.0232, 0.25, 0.7789], ["S", "2e", 0.7966, 0.25, 0.4902], ["S", "4f", 0.3602, 0.0075, 0.1449]], "relaxed_in": "r²SCAN", "starting_structure": "a guess, made by putting other elements into a known structure and scaling its cell", "slab": {"atoms": 42, "thickness_A": 19.5, "surface_cell": {"a": 6.75, "b": 6.88, "gamma": 90.0}}}, "values": {"surface_energy_J_per_m2": 0.6, "ionisation_energy_eV": 3.66, "electron_affinity_eV": 2.32, "ionisation_energy_hse06_eV": 4.09, "electron_affinity_hse06_eV": 2.07, "gap_at_face_eV": 1.33, "tensile_surface_stress_averaged_over_directions_N_per_m": 0.0, "outer_atoms_move_out_from_slab_middle_A": {"Sr": -0.39, "S": 0.07}}, "ground_state": {"method": "r²SCAN", "program": "dft", "energy_above_hull_meV_per_atom": 80, "magnetic_order": "none"}, "notes_on_the_results": {"notes": ["The cut breaks 17.2 Sr–S (3.10 to 3.50 Å) bonds per nm², besides 4.3 Pt–S (3.30 Å) contacts, for the two new faces together."]}, "run_times": {"this_property": ["The learned potential PET-OMat, first guess at the structure, which DFT may not use (14 atoms): 9 s on 4 vCPUs (AMD EPYC).", "The learned potential PET-OMat, screening and relaxations of candidate slabs, 3 runs (at most 128 atoms): from 2.3 min (1 face) to 13 min (14 faces) on 16 vCPUs (AMD EPYC), summing to 19 min.", "r²SCAN relaxation in a fixed cell, 9 runs (cell with vacuum): from 23 s (28 atoms, 9 k-points, 6 steps) to 4.7 min (84 atoms, 18 k-points, 7 steps) on 16 vCPUs (Intel Xeon), summing to 16 min.", "r²SCAN single point, 6 runs: from 13 s (14 atoms, 36 k-points) to 51 s (28 atoms, 9 k-points, cell with vacuum) on 4 vCPUs (Intel Xeon), summing to 3.0 min.", "r²SCAN single point, 16 runs: from 11 s (14 atoms, 150 k-points) to 3.8 min (84 atoms, 45 k-points, cell with vacuum) on 16 vCPUs (Intel Xeon), summing to 22 min.", "r²SCAN single point with band energies, 4 runs (cell with vacuum): from 45 s (42 atoms, 9 k-points, bands at 16 k-points) to 6.0 min (84 atoms, 45 k-points, bands at 17 k-points) on 16 vCPUs (Intel Xeon), summing to 11 min.", "r²SCAN single point with band energies, 2 runs (14 atoms, bands at 1 k-point): 12 s (3×3×3 k-mesh) and 18 s (48 k-points) on 4 vCPUs (Intel Xeon).", "HSE06 single point with band energies (14 atoms, 48 k-points, bands at 1 k-point): 27 s on 16 vCPUs (Intel Xeon).", "HSE06 single point, 4 runs (cell with vacuum): from 45 s (28 atoms, 4 k-points) to 8.3 min (56 atoms, 6 k-points) on 16 vCPUs (Intel Xeon), summing to 18 min.", "Together these used 23 vCPU-hours.", "These runs were for 5 cuts of its faces together."]}}